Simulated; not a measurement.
{"formula": "Hf2Ti4Al3C3", "space_group": "C2/c", "property": "relaxed structure and formation energy", "method": {"name": "r²SCAN", "program": "dft", "known_error": "On alloys and other crystals with few anions or none in our tests, it missed measured formation enthalpies by 0.05 eV per atom and volumes by 1.5% on average. Its competing phases and elements may have used any of our builds. Put on one zero, their energies agreed within 0.13 meV per atom in nine of ten, but about one magnetic run in fifty ended in another state."}, "notes": ["A learned potential took the relaxation's first steps, and DFT finished it. No distortion of lower symmetry was looked for, except any that an order of spins or orbitals brings, so the crystal may be unstable against one.", "The values with spin–orbit coupling rest on a further run, with no atom moved. All the others leave it out.", "The hull is built from a list of measured and predicted phases of these elements, in the same method. Most of those were relaxed by a learned potential and then loosely by DFT, which in a few left the potential's cell as it was.", "In our tests the cohesive energies of 22 transition metals missed by 0.4 eV per atom on average, and a compound carries its elements' errors in proportion.", "The states at the Fermi level are averaged over about 0.1 eV.", "A label such as Ti1 counts that element's sites, in the structure's order.", "Our list of phases has no other structure of this formula, so none was compared."], "structure": {"cell": {"a": 9.391, "b": 5.422, "c": 14.033, "beta": 102.88}, "sites": [["Hf", "8f", 0.0488, 0.082, 0.8999], ["Ti", "8f", 0.1097, 0.4136, 0.0793], ["Ti", "8f", 0.2252, 0.4181, 0.4207], ["Al", "4e", 0, 0.4538, 0.25], ["Al", "8f", 0.2314, 0.1476, 0.2501], ["C", "4c", 0.25, 0.25, 0], ["C", "8f", 0.0834, 0.2503, 0.5]], "relaxed_in": "r²SCAN", "before_relaxation": {"source": "a calculated one from the Open Quantum Materials Database", "space_group": "C2/c", "cell": {"a": 9.418, "b": 5.438, "c": 14.046, "beta": 102.99}, "sites": [["Hf", "8f", 0.0487, 0.0823, 0.9004], ["Ti", "8f", 0.1099, 0.4139, 0.0795], ["Ti", "8f", 0.2248, 0.418, 0.4205], ["Al", "4e", 0, 0.457, 0.25], ["Al", "8f", 0.2297, 0.1458, 0.2502], ["C", "4c", 0.25, 0.25, 0], ["C", "8f", 0.0832, 0.2494, 0.5]]}}, "values": {"formation_energy_eV_per_atom": -0.803, "energy_above_hull_meV_per_atom": 0, "cohesive_energy_eV_per_atom": 6.23, "band_gap_eV": 0.0, "states_at_fermi_level_per_eV_per_atom": 0.35, "unenhanced_sommerfeld_coefficient_mJ_per_K2_per_mol_of_atoms": 0.82, "density_g_per_cm3": 6.35, "volume_Å3_per_atom": 14.51, "magnetic_order": "none", "formation_energy_with_spin_orbit_eV_per_atom": -0.803, "band_gap_with_spin_orbit_eV": 0.0, "states_at_fermi_level_with_spin_orbit_per_eV_per_atom": 0.35, "dimensions_of_bonding": 3, "is_polar": false, "nearest_neighbours_Å": {"Ti–C": 2.1, "Hf–C": 2.26, "Al–Al": 2.73}, "neighbours": {"Hf": "3 C (2 at 2.26 and 1 at 2.28 Å), 8 Ti (2 at 3.04, 2 at 3.12 and 4 at 3.16 Å), 3 Al (1 at 3.23, 1 at 3.24 and 1 at 3.25 Å) and 1 Hf at 3.27 Å", "Ti1 and Ti2": "3 C at 2.10 to 2.12 Å, 3 Al at 2.81 to 2.83 Å, 5 Ti at 2.83 to 3.15 Å and 4 Hf at 3.04 to 3.16 Å", "Al1 and Al2": "4 Al at 2.73 Å, 4 Ti at 2.81 to 2.83 Å and 2 Hf at 3.23 to 3.25 Å", "C1 and C2": "4 Ti at 2.10 to 2.12 Å and 2 Hf at 2.26 to 2.28 Å [CTi₄Hf₂ octahedron, angles 84 to 96°]"}, "lowest_mixture_of_other_formulas": [{"formula": "Ti2AlC", "space_group": "P6_3/mmc", "share_of_atoms": 0.667, "formation_energy_eV_per_atom": -0.792, "structure_is_from": "the Materials Project"}, {"formula": "Hf6Al7", "space_group": "R-3m", "share_of_atoms": 0.12, "formation_energy_eV_per_atom": -0.489, "structure_is_from": "Alexandria"}, {"formula": "Hf3AlC2", "space_group": "P6_3/mmc", "share_of_atoms": 0.111, "formation_energy_eV_per_atom": -0.898, "structure_is_by_analogy": true}, {"formula": "Hf6C5", "space_group": "C2/m", "share_of_atoms": 0.102, "formation_energy_eV_per_atom": -1.04, "structure_is_from": "Alexandria"}], "energy_above_that_mixture_meV_per_atom": -11}, "notes_on_the_results": {"notes": ["Through its 3 C, Hf shares edges with 1 Hf and 2 Ti, and corners with 1 Hf (Hf–C–Hf 180°) and 8 Ti. Through its 3 C, each Ti shares edges with 1 Hf and 2 Ti, and corners with 4 Hf and 5 Ti (Ti–C–Ti 95 to 180°). That count leaves out Al.", "The formation energy is relative to hcp Hf, ω-Ti (lower in r²SCAN than its usual form), fcc Al and graphite.", "The relaxed crystal is itself among the listed phases, one from OQMD.", "No lower state came from starting with parallel spins."]}, "run_times": {"relaxation_and_ground_state": ["The learned potential PET-MAD, first guess at the structure, which DFT may not use (24 atoms): 18 s on 4 vCPUs (AMD EPYC).", "r²SCAN single point (24 atoms, 30 k-points, spin-polarised): 1.8 min on 4 vCPUs (Intel Xeon).", "r²SCAN single point, 4 runs (24 atoms): from 12 s (98 k-points, spin-polarised, light settings) to 26 s (288 k-points) on 16 vCPUs, summing to 69 s.", "r²SCAN relaxation (24 atoms, 120 k-points, 5 steps): 20 s on 16 vCPUs (AMD EPYC).", "r²SCAN single point with band energies (24 atoms, 144 k-points, bands at 164 k-points): 30 s on 16 vCPUs (AMD EPYC).", "r²SCAN single point with density of states (24 atoms, 54 k-points, 432-point k-mesh for the density of states): 41 s on 16 vCPUs (Intel Xeon).", "r²SCAN+SOC single point with density of states (24 atoms, 54 k-points, 432-point k-mesh for the density of states): 56 s on 16 vCPUs (AMD EPYC).", "Together these used 66 vCPU-minutes."]}}